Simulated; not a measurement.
{"formula": "BaAl2O(BO3)2", "space_group": "R32", "property": "thermal expansion", "method": {"name": "the quasi-harmonic approximation to first order (Grüneisen's relation), by finite displacements in r²SCAN", "program": "The DFT code for the forces and stresses, with our own scripts for the phonons and their sums", "known_error": "In our test of r²SCAN on 31 insulators without moments, mostly simple and all bonded in three dimensions, the mean coefficient near 300 K was typically 9% from the measured one, and nine in ten were within 20%, while the seven whose axes were compared, all uniaxial, were typically 1 × 10⁻⁶/K off along an axis and 4 at worst, which a crystal that expands more may exceed."}, "notes": ["The phonons are frozen waves at 8 special wavevectors, in supercells of up to 72 atoms, with the crystal pulled and pushed by up to 0.8%.", "The modes and the stiffness are kept as at 0 K, so above 300 K a real crystal's coefficient usually rises further than these do.", "The full quasi-harmonic approximation, which lets the crystal soften as it swells and here, as a simplification, takes each frequency as a straight line in the strain, tends to overshoot in insulators.", "The listed modes are at the volume of 0 K, and their Grüneisen parameters are for pressure from all sides. A single mode's is less sure than a group's, above all at a low frequency.", "Left out are defects, melting and other changes of phase, and any anharmonicity beyond the modes' shift with strain.", "A mean coefficient is over the directions, and at one temperature unless a range is named. The bulk moduli are Reuss's bound. Those at 0 and 300 K are the static lattice's at those temperatures' volumes, so they have only the softening that comes from swelling. The modes are grouped by frequency, and their Grüneisen parameters are weighted by heat capacity. Those, the thermal pressures and any compliances are at the volume of 0 K with zero-point motion, and the mean coefficient is the thermal pressure over three times the modulus there.", "Wavevectors q are in the reciprocal axes of the conventional cell.", "The remaining notes are on the crystal's structure and ground state.", "The gap in r²SCAN is typically 20 to 30% too narrow, by our tests."], "caution": "Some of these results are doubtful; see the notes after them.", "structure": {"cell": {"a": 5.022, "c": 24.519}, "sites": [["Ba", "3a", 0, 0, 0], ["Al", "6c", 0, 0, 0.4315], ["B", "6c", 0, 0, 0.2632], ["O", "3b", 0, 0, 0.5], ["O", "18f", 0.0269, 0.5748, 0.9328]], "relaxed_in": "r²SCAN", "starting_structure": "a calculated one from the Materials Project"}, "values": {"mean_linear_expansion_at_300_K_1e-6_per_K": -2.1, "expansion_by_axis_at_300_K_1e-6_per_K": {"a": -0.1, "b": -0.1, "c": -6.1}, "thermal_pressure_by_axis_at_300_K_MPa_per_K": {"a": -0.45, "b": -0.45, "c": -0.74}, "compliances_at_0_K_per_TPa": {"S11 + S12": 5.93, "S13": -3.43, "S33": 12.5}, "mean_linear_expansion_by_temperature_1e-6_per_K": {"100 K": -3.6, "200 K": -2.9, "300 K": -2.1, "400 K": -1.6, "500 K": -1.2, "700 K": -0.7, "1000 K": -0.3, "1300 K": -0.1}, "mean_linear_expansion_from_300_to_1000_K_1e-6_per_K": -0.9, "fully_quasi_harmonic_expansion_at_300_K_1e-6_per_K": -2.3, "mean_gruneisen_parameter_at_300_K": -0.35, "mean_frequency_by_third_of_the_modes_cm-1": {"lowest": 135, "middle": 433, "highest": 1018}, "gruneisen_parameter_by_third_of_the_modes": {"lowest": -1.3, "middle": 0.6, "highest": 0.6}, "part_of_mean_expansion_by_third_of_the_modes_1e-6_per_K": {"lowest": -3.9, "middle": 1.4, "highest": 0.4}, "thermal_pressure_at_300_K_MPa_per_K": -0.6, "zero_point_swelling_percent_of_volume": 0.62, "volume_at_300_K_Å3_per_atom": 14.93, "density_at_300_K_g_per_cm3": 3.01, "static_bulk_modulus_GPa": 97, "bulk_modulus_at_0_K_GPa": 94, "bulk_modulus_at_300_K_GPa": 95, "heat_capacity_at_constant_pressure_at_300_K_J_per_K_mol_atoms": 15.7, "specific_heat_at_300_K_J_per_g_K": 0.58, "calculated_wavevectors": [{"at": "q = (0, 1/6, 1/3)", "percent_of_zone": 11.1, "modes_as_cm-1_and_gruneisen_parameter": [[34, -4.9], [49, -11.0], [54, -1.6], [78, -8.6], [86, -1.7], [93, -3.1], [116, 1.9], [129, 0.5], [137, 1.0], [159, 1.6], [199, 0.29], [222, 1.0], [250, 0.16], [263, 0.68], [297, -0.21], [306, -0.03], [314, 1.74], [424, 0.71], [473, 0.65], [476, 0.69], [488, 0.64], [540, 0.51], [640, 0.54], [721, 0.9], [723, 0.88], [725, 0.81], [731, 0.41], [739, 0.25], [773, 0.3], [1060, 0.71], [1075, 0.63], [1097, 0.99], [1277, 0.69], [1288, 0.69], [1311, 0.66], [1391, 0.62]]}, {"at": "q = (1/6, 0, 7/6)", "percent_of_zone": 11.1, "modes_as_cm-1_and_gruneisen_parameter": [[49, -1.5], [59, -3.0], [76, -0.7], [83, -2.4], [93, -2.5], [106, -0.7], [113, -0.6], [134, -0.7], [141, 2.0], [155, 1.2], [188, -0.25], [218, 0.53], [245, 0.32], [247, 0.86], [304, 0.13], [305, 0.28], [316, 1.2], [436, 0.57], [473, 0.67], [477, 0.66], [494, 0.58], [510, 0.63], [643, 0.59], [719, 0.87], [721, 0.91], [727, 0.93], [730, 0.49], [748, -0.01], [773, 0.37], [1059, 0.7], [1072, 0.63], [1113, 0.99], [1278, 0.69], [1288, 0.69], [1320, 0.65], [1340, 0.64]]}, {"at": "q = (1/2, 0, 1/2)", "percent_of_zone": 5.6, "modes_as_cm-1_and_gruneisen_parameter": [[32, -30.0], [42, -7.5], [63, -5.6], [85, 1.9], [104, -2.0], [124, -0.8], [129, 1.6], [140, 1.7], [193, -0.48], [229, 0.09], [246, 0.14], [255, -0.31], [279, 0.97], [322, 0.05], [326, 0.41], [338, 0.4], [372, 0.92], [430, 0.72], [435, 0.78], [444, 0.79], [464, 0.91], [488, 0.74], [611, 0.48], [720, 0.7], [721, 0.83], [728, 0.95], [736, 0.15], [738, -0.08], [758, 0.69], [1063, 0.91], [1070, 0.65], [1079, 0.9], [1279, 0.69], [1291, 0.7], [1375, 0.61], [1384, 0.59]]}, {"at": "q = (0, 1/2, 1)", "percent_of_zone": 5.6, "modes_as_cm-1_and_gruneisen_parameter": [[37, -10.0], [59, -6.9], [78, -0.6], [91, 2.1], [92, -1.2], [107, 0.3], [117, -3.6], [156, 2.1], [206, -0.07], [213, -0.28], [247, -0.35], [264, 0.38], [276, 0.78], [312, 0.42], [323, -0.12], [338, 0.52], [383, 1.02], [425, 0.69], [436, 0.75], [440, 0.81], [465, 0.9], [494, 0.67], [616, 0.55], [704, 0.71], [723, 0.88], [729, 0.97], [737, -0.12], [739, -0.08], [763, 0.85], [1062, 0.9], [1070, 0.65], [1081, 0.9], [1279, 0.69], [1291, 0.7], [1364, 0.6], [1393, 0.6]]}, {"at": "q = (1/6, 1/6, 0)", "percent_of_zone": 11.1, "modes_as_cm-1_and_gruneisen_parameter": [[45, -4.3], [74, -5.8], [78, -7.8], [79, 0.6], [98, 0.8], [98, -3.2], [148, 0.6], [150, 0.5], [161, 0.2], [172, 1.66], [235, 0.34], [238, 0.1], [261, 0.34], [282, 0.85], [306, -0.23], [307, 0.33], [337, 1.4], [428, 0.75], [457, 0.65], [457, 0.72], [489, 0.67], [527, 0.61], [623, 0.55], [715, 0.81], [723, 0.9], [728, 0.59], [734, -0.11], [736, 0.72], [769, 0.46], [1057, 0.8], [1075, 0.64], [1086, 0.97], [1278, 0.69], [1292, 0.7], [1340, 0.63], [1398, 0.61]]}, {"at": "q = (1/6, 1/6, 3/2)", "percent_of_zone": 11.1, "modes_as_cm-1_and_gruneisen_parameter": [[65, -2.1], [79, 0.7], [80, -0.2], [104, -3.2], [104, -1.9], [112, -0.9], [140, 0.3], [143, -0.8], [155, 0.6], [176, 1.02], [222, -0.23], [235, 0.5], [251, 0.55], [284, 0.9], [310, 0.42], [314, -0.13], [334, 1.28], [432, 0.62], [455, 0.71], [460, 0.66], [498, 0.57], [512, 0.73], [624, 0.6], [713, 0.8], [722, 0.9], [730, 0.8], [733, 0.23], [744, 0.06], [766, 0.57], [1056, 0.81], [1069, 0.64], [1096, 0.95], [1279, 0.69], [1291, 0.7], [1357, 0.61], [1362, 0.62]]}, {"at": "q = (1/3, 1/6, 2/3)", "percent_of_zone": 22.2, "modes_as_cm-1_and_gruneisen_parameter": [[58, -7.4], [74, -5.4], [81, 0.3], [85, 1.1], [102, -1.6], [127, -0.6], [149, 0.2], [160, 0.8], [192, -0.44], [218, 0.16], [243, 0.15], [255, 0.13], [274, 0.96], [304, 0.42], [318, 0.34], [332, 0.07], [359, 0.92], [431, 0.7], [435, 0.85], [443, 0.78], [486, 0.82], [496, 0.74], [605, 0.5], [706, 0.74], [723, 0.86], [734, 0.38], [737, -0.05], [739, 0.61], [758, 0.68], [1062, 0.88], [1072, 0.65], [1079, 0.92], [1280, 0.69], [1296, 0.7], [1369, 0.61], [1385, 0.6]]}, {"at": "q = (1/6, 1/3, 5/6)", "percent_of_zone": 22.2, "modes_as_cm-1_and_gruneisen_parameter": [[56, -7.2], [77, -0.8], [88, 0.7], [97, -1.3], [102, -1.1], [113, -0.9], [141, -0.8], [162, 0.5], [206, 0.02], [210, 0.07], [245, 0.15], [255, 0.33], [273, 0.78], [299, 0.47], [320, 0.27], [330, 0.1], [363, 0.95], [428, 0.68], [437, 0.86], [441, 0.81], [484, 0.78], [502, 0.74], [606, 0.52], [701, 0.73], [724, 0.88], [733, 0.5], [737, 0.01], [739, 0.33], [761, 0.76], [1062, 0.9], [1070, 0.66], [1081, 0.9], [1280, 0.69], [1296, 0.7], [1364, 0.6], [1389, 0.6]]}]}, "ground_state": {"method": "r²SCAN", "program": "dft", "energy_above_hull_meV_per_atom": 18, "magnetic_order": "none"}, "notes_on_the_results": {"notes": ["As a check, a set that samples the zone more coarsely (7 special wavevectors, in supercells of up to 48 atoms) gives a mean coefficient of −1.8 × 10⁻⁶/K and a mean Grüneisen parameter of −0.29, both at 300 K. Along an axis the two sets' coefficients differ by up to 0.4 × 10⁻⁶/K. Both sets were chosen by the learned potentials PET-OMAD and PET-MAD, which give −0.1 and 1.2 × 10⁻⁶/K for the mean coefficient at 300 K, on structures that the potentials relaxed and DFT didn't.", "In the coarser set of wavevectors, the Grüneisen parameters of the groups of modes differ by up to 0.10, and their mean frequencies by up to 1%.", "Modes with a negative Grüneisen parameter, which stiffen as the crystal swells, take 4.9 × 10⁻⁶/K from the mean coefficient, which is more than the rest adds. They lie at 71 cm⁻¹ on average, with 58% of their kinetic energy on O.", "In DFT the crystal has no imaginary mode at the wavevectors that were calculated for these numbers, near the volume that zero-point motion gives it. It is stable throughout the zone in the learned potentials PET-OMAD, PET-MAD and PET-OMat, on structures that the potentials relaxed and DFT didn't.", "In its harmonic spectrum, by frozen waves, a mode at Γ or on the zone's boundary is too soft, beside the calculation's noise, to be sure of its frequency or that it's real."]}, "run_times": {"this_property": ["The learned potential PET-OMAD, relaxation, and quasi-harmonic phonons in supercells (12-atom unit cell): 56 s on 4 vCPUs (Intel Xeon).", "The learned potential PET-MAD, relaxation, and quasi-harmonic phonons in supercells (12-atom unit cell): 59 s on 4 vCPUs (Intel Xeon).", "The learned potential PET-OMat, relaxation, and quasi-harmonic phonons in supercells (12-atom unit cell): 56 s on 4 vCPUs (Intel Xeon).", "r²SCAN single point, 168 runs: from 12 s (12 atoms, 108 k-points) to 57 s (24 atoms, 30 k-points) on 4 vCPUs (Intel Xeon), summing to 94 min.", "r²SCAN single point, 1164 runs: from 13 s (48 atoms, 16 k-points) to 57 s (72 atoms, 12 k-points) on 16 vCPUs (Intel Xeon), summing to 9.1 h.", "Together these used 153 vCPU-hours."]}}